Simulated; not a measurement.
{"material": "amorphous SiO₂/largely crystalline HfO₂ with an oxide layer of 50% Ag and 50% Ba", "family": "dipole layers between amorphous silica and largely crystalline hafnia", "design": {"dopant": "Ag", "codopant": "Ba", "share": 50}, "added_cations_1e14_per_cm2": {"Ag": 3.63, "Ba": 3.63}, "method": "Learned potentials made this structure. NEP89 quenched the two films, and PET-MAD relaxed them, and then, with every mass set to 25 u, melted the middle of the stack at 5000 K, held it at 3200 K for 4.5 ps, cooled it to 1400 K in 9 ps and then to 100 K, and relaxed it. r²SCAN at 500 eV (PAW, Γ point, dipole correction) then relaxed it for up to 12 steps, towards 0.12 eV/Å. Atoms tagged 0 stayed where the potentials put them, and those tagged 2 moved as one body. The undoped stacks' and crystalline oxides' values were calculated beforehand in the DFT code, with the same PAW files. A threshold shift is the vacuum step of a blank, which is the same stack with a layer of HfO₂, less this stack's.", "check_against_measurements": "This method missed its check: for six elements, differences between mean shifts were 0.32 V off, where 0.25 was allowed and predicting no change gives 0.44. That supports a large change's direction, and not its size. The other quantities are unchecked. No measured shift was compared for Ag. No measured shift was compared for Ba.", "limits": "There is no silicon channel, gate metal or fixed charge, and the layer was put at the interface by hand. The potentials have no explicit long-range electrostatics. PET-MAD's energies favour large dipoles more than r²SCAN's do, so it probably exaggerates differences between layers. The slab's free faces can set its gap. The melt's height is fixed by an assumed volume for each oxide, which the added thickness mostly repeats.", "note": "This is one small glass. Its step scatters from glass to glass by 0.6 to 1.2 V, depending on the layer, so only the mean of many is a prediction. A state's shares are as the DFT code divides it among the atoms, and another division would give other shares.", "zero_of_the_shifts": "The blank only adds HfO₂ to HfO₂, which should shift nothing, yet its vacuum step lies 0.26 ± 0.05 V from that of the stack with no layer, for an unknown cause. So the zero of these shifts is unsure by about that much, and those from the blank were mostly more negative than the measured ones.", "threshold_shift_of_all_cells_V": {"mean": -1.157, "standard_error": 0.089, "cells": 121, "mean_from_the_stack_with_no_layer": -0.899}, "left_out_of_the_mean_because": "the gap was under 0.2 eV", "r2SCAN": {"vacuum_step_hafnia_less_silica_eV": 2.09, "slab_gap_eV": 0.06, "highest_filled_state_shares": {"O": 0.78, "Si": 0.02, "Hf": 0.03, "Ba": 0.01, "Ag": 0.16}, "lowest_empty_state_shares": {"O": 0.45, "Si": 0.54, "Hf": 0.0, "Ba": 0.0, "Ag": 0.01}, "threshold_shift_V": -3.583, "largest_force_left_eV_per_angstrom": 0.358, "dopants": {"Ag": {"effective_coordination_number": 2.41, "oxygen_bond_angstrom": 2.197, "share_of_its_oxygens_on_Si": 0.56, "share_of_its_oxygens_on_Hf": 0.44}, "Ba": {"effective_coordination_number": 5.05, "oxygen_bond_angstrom": 2.67, "share_of_its_oxygens_on_Si": 0.25, "share_of_its_oxygens_on_Hf": 0.75}}, "Si_O_Si_bridges": 45, "oxygens_on_one_Si": 5, "O_O_bonds": 0}, "structure_from_the_learned_potentials": {"cell_angstrom": [10.5, 10.5, 29.0], "elements": "O Si Si O O Si Si O O Si O O Si O O O O O Si O O O O O O O O O Si O O Si O O O Si Si O O O Si O O O Si O O Si O O Si Si Si O Si O O O O Si O O Si Si Si O Si Si O O O O Hf Hf O Hf Hf O O O Hf Hf O O O O O O O O O O Hf O O O Hf Hf Hf O O O O O O Hf O Hf O O O O O O O O O Hf Hf Hf O O O Hf O O O Hf O O Hf Hf Hf O O Hf O O Hf O O Hf O Hf Ba O Ba Ag Ag O O O O Ba Ag Ba Ag O", "tags": "10001011111010010011000010101010111011110000100001011100011010100010011012111211221212221212222112122111222112121122222121111112121121222211112211111111111111", "positions_angstrom": [[0.848, 9.277, 10.201], [2.773, 7.508, 6.032], [5.548, 6.995, 6.836], [3.584, 1.217, 7.777], [2.22, 0.998, 10.088], [3.217, 6.475, 8.543], [9.744, 5.144, 10.59], [7.969, 1.818, 11.69], [4.746, 0.343, 9.839], [4.879, 9.675, 10.972], [8.36, 2.478, 9.143], [2.497, 7.604, 7.632], [1.883, 10.281, 11.126], [8.548, 8.969, 5.874], [0.393, 4.509, 6.611], [0.205, 8.398, 13.054], [6.854, 7.806, 7.348], [10.115, 5.268, 8.974], [3.625, 1.387, 9.349], [1.668, 3.4, 13.497], [9.142, 8.653, 8.445], [6.147, 5.694, 6.075], [2.276, 0.732, 5.645], [8.913, 0.657, 7.412], [0.157, 4.129, 11.489], [10.33, 0.14, 5.267], [3.317, 9.653, 11.593], [8.212, 4.478, 7.318], [10.159, 9.956, 13.077], [4.796, 1.503, 5.495], [8.252, 4.49, 10.77], [2.027, 4.667, 6.565], [3.068, 6.721, 10.127], [8.853, 9.926, 12.04], [3.812, 2.997, 9.686], [0.05, 9.358, 8.865], [5.2, 3.918, 9.517], [5.198, 8.171, 10.464], [4.541, 6.674, 12.51], [8.699, 6.912, 13.851], [6.69, 4.342, 6.776], [7.545, 0.778, 5.151], [4.416, 7.71, 5.88], [2.776, 3.269, 6.155], [7.639, 0.243, 11.381], [5.593, 3.934, 7.918], [2.401, 5.958, 5.597], [9.656, 5.201, 7.427], [9.346, 6.672, 6.816], [6.162, 10.186, 11.863], [8.824, 0.057, 5.88], [0.268, 4.173, 13.208], [9.975, 6.934, 12.918], [0.917, 0.247, 12.298], [1.202, 10.078, 5.972], [2.55, 5.073, 8.053], [4.798, 6.534, 8.197], [9.748, 6.605, 11.292], [5.159, 5.303, 10.327], [6.364, 1.635, 5.908], [6.168, 2.97, 10.371], [6.475, 1.238, 7.49], [7.758, 2.981, 10.582], [3.366, 1.736, 6.262], [7.773, 1.135, 8.474], [0.888, 9.844, 7.563], [4.53, 6.717, 10.943], [8.456, 7.984, 7.14], [6.737, 3.186, 5.663], [9.559, 3.666, 14.089], [7.639, 0.09, 9.722], [1.851, 8.677, 5.379], [4.501, 3.69, 19.71], [4.585, 2.185, 23.423], [4.537, 7.194, 17.944], [7.883, 3.363, 19.65], [1.267, 3.368, 19.687], [2.834, 1.037, 23.847], [5.83, 2.428, 18.886], [6.476, 7.45, 19.407], [2.832, 10.103, 22.32], [6.337, 10.101, 22.318], [8.012, 9.588, 17.958], [4.584, 3.438, 21.841], [2.611, 6.78, 16.182], [6.337, 8.728, 23.788], [9.835, 8.728, 23.799], [8.095, 8.69, 21.836], [1.433, 9.685, 17.918], [2.832, 6.29, 23.848], [6.433, 9.91, 20.207], [4.585, 0.714, 22.032], [9.832, 4.848, 22.324], [8.084, 5.966, 22.028], [6.335, 1.036, 23.846], [2.75, 9.941, 20.194], [8.185, 8.564, 19.701], [4.584, 7.436, 23.42], [2.675, 6.143, 18.03], [1.076, 8.69, 21.836], [8.087, 3.44, 21.839], [8.576, 4.185, 18.017], [6.189, 7.697, 15.81], [3.054, 2.239, 19.813], [1.083, 0.717, 22.031], [2.831, 4.849, 22.326], [4.583, 5.963, 22.033], [2.618, 0.711, 18.494], [6.305, 4.612, 20.201], [6.336, 3.478, 23.794], [8.264, 1.57, 19.04], [8.086, 0.717, 22.028], [3.544, 1.494, 16.861], [8.463, 6.846, 17.588], [1.083, 3.439, 21.844], [2.83, 8.729, 23.788], [6.334, 6.288, 23.847], [8.086, 2.184, 23.422], [6.334, 4.85, 22.323], [9.839, 5.762, 18.618], [4.585, 8.688, 21.836], [9.89, 9.754, 20.203], [2.783, 4.77, 20.205], [5.194, 2.95, 16.577], [0.783, 7.155, 18.104], [9.684, 7.188, 20.025], [9.84, 4.324, 20.204], [8.086, 7.436, 23.419], [1.073, 4.666, 18.154], [9.83, 3.476, 23.798], [1.05, 8.597, 19.639], [4.654, 8.479, 19.628], [1.081, 7.437, 23.421], [0.907, 1.864, 18.458], [9.831, 6.284, 23.849], [9.834, 10.098, 22.322], [9.834, 1.033, 23.849], [1.082, 5.964, 22.032], [6.439, 6.575, 17.355], [2.818, 7.453, 19.678], [6.597, 1.474, 16.56], [6.654, 0.527, 18.364], [2.834, 3.479, 23.799], [1.083, 2.183, 23.426], [9.445, 2.026, 16.547], [4.667, 10.009, 18.286], [4.05, 8.984, 15.985], [7.892, 4.758, 15.052], [6.487, 7.066, 13.648], [6.259, 4.764, 16.482], [0.576, 5.804, 13.414], [9.909, 0.018, 14.518], [3.999, 4.357, 17.847], [3.432, 5.337, 14.381], [2.438, 2.2, 15.174], [9.934, 8.431, 16.177], [2.702, 3.234, 11.64], [4.572, 3.177, 14.792]]}, "structure_after_r2SCAN": {"cell_angstrom": [10.5, 10.5, 29.0], "elements": "O Si Si O O Si Si O O Si O O Si O O O O O Si O O O O O O O O O Si O O Si O O O Si Si O O O Si O O O Si O O Si O O Si Si Si O Si O O O O Si O O Si Si Si O Si Si O O O O Hf Hf O Hf Hf O O O Hf Hf O O O O O O O O O O Hf O O O Hf Hf Hf O O O O O O Hf O Hf O O O O O O O O O Hf Hf Hf O O O Hf O O O Hf O O Hf Hf Hf O O Hf O O Hf O O Hf O Hf Ba O Ba Ag Ag O O O O Ba Ag Ba Ag O", "tags": "10001011111010010011000010101010111011110000100001011100011010100010011012111211221212221212222112122111222112121122222121111112121121222211112211111111111111", "positions_angstrom": [[0.908, 9.274, 10.162], [2.773, 7.508, 6.032], [5.548, 6.995, 6.836], [3.584, 1.217, 7.777], [2.242, 0.996, 10.092], [3.217, 6.475, 8.543], [9.758, 5.133, 10.572], [7.967, 1.778, 11.668], [4.745, 0.307, 9.818], [4.887, 9.653, 10.967], [8.381, 2.46, 9.146], [2.497, 7.604, 7.632], [1.909, 10.275, 11.124], [8.548, 8.969, 5.874], [0.393, 4.509, 6.611], [0.349, 8.379, 12.846], [6.854, 7.806, 7.348], [10.115, 5.268, 8.974], [3.643, 1.395, 9.36], [1.528, 3.4, 13.56], [9.142, 8.653, 8.445], [6.147, 5.694, 6.075], [2.276, 0.732, 5.645], [8.913, 0.657, 7.412], [0.199, 4.133, 11.406], [10.33, 0.14, 5.267], [3.333, 9.637, 11.601], [8.212, 4.478, 7.318], [10.179, 9.88, 12.952], [4.796, 1.503, 5.495], [8.259, 4.483, 10.757], [2.027, 4.667, 6.565], [3.047, 6.731, 10.114], [8.91, 9.877, 11.873], [3.837, 2.978, 9.687], [0.05, 9.358, 8.865], [5.188, 3.905, 9.536], [5.183, 8.147, 10.454], [4.459, 6.684, 12.524], [8.635, 7.264, 13.57], [6.69, 4.342, 6.776], [7.545, 0.778, 5.151], [4.416, 7.71, 5.88], [2.776, 3.269, 6.155], [7.644, 0.206, 11.346], [5.593, 3.934, 7.918], [2.401, 5.958, 5.597], [9.656, 5.201, 7.427], [9.346, 6.672, 6.816], [6.179, 10.155, 11.841], [8.824, 0.057, 5.88], [0.186, 4.156, 13.125], [9.962, 6.99, 12.757], [0.923, 0.277, 12.261], [1.202, 10.078, 5.972], [2.55, 5.073, 8.053], [4.798, 6.534, 8.197], [9.747, 6.64, 11.147], [5.124, 5.302, 10.326], [6.364, 1.635, 5.908], [6.193, 2.974, 10.358], [6.475, 1.238, 7.49], [7.779, 2.97, 10.592], [3.366, 1.736, 6.262], [7.773, 1.135, 8.474], [0.888, 9.844, 7.563], [4.488, 6.712, 10.96], [8.456, 7.984, 7.14], [6.737, 3.186, 5.663], [9.346, 3.588, 13.777], [7.6, 0.073, 9.682], [1.851, 8.677, 5.379], [4.076, 3.026, 19.193], [4.208, 1.561, 22.937], [4.281, 6.301, 17.65], [7.517, 2.852, 19.226], [0.885, 2.73, 19.214], [2.457, 0.413, 23.361], [5.314, 1.76, 18.265], [6.154, 6.786, 19.074], [2.454, 9.479, 21.834], [5.96, 9.477, 21.832], [7.67, 9.066, 17.51], [4.207, 2.814, 21.355], [2.39, 6.189, 15.802], [5.96, 8.104, 23.302], [9.458, 8.103, 23.313], [7.718, 8.066, 21.351], [1.1, 9.063, 17.445], [2.455, 5.665, 23.362], [6.071, 9.294, 19.71], [4.208, 0.09, 21.546], [9.455, 4.223, 21.838], [7.707, 5.342, 21.542], [5.958, 0.412, 23.36], [2.369, 9.318, 19.72], [7.852, 7.934, 19.219], [4.207, 6.812, 22.934], [2.311, 5.476, 17.606], [0.699, 8.066, 21.351], [7.71, 2.816, 21.354], [7.924, 3.93, 17.606], [5.909, 6.879, 15.59], [2.644, 1.596, 19.36], [0.706, 0.093, 21.545], [2.454, 4.225, 21.84], [4.206, 5.339, 21.548], [2.261, 0.051, 18.039], [5.871, 3.967, 19.68], [5.959, 2.854, 23.308], [7.84, 1.113, 18.483], [7.709, 0.093, 21.542], [3.16, 0.787, 16.357], [8.123, 6.47, 17.364], [0.706, 2.814, 21.358], [2.453, 8.105, 23.302], [5.957, 5.664, 23.361], [7.709, 1.56, 22.936], [5.957, 4.226, 21.837], [9.491, 5.244, 18.213], [4.208, 8.064, 21.351], [9.531, 9.142, 19.681], [2.392, 4.147, 19.677], [4.79, 2.144, 16.069], [0.431, 6.557, 17.632], [9.409, 6.566, 19.668], [9.446, 3.672, 19.682], [7.709, 6.812, 22.933], [0.634, 4.022, 17.668], [9.453, 2.852, 23.312], [0.71, 7.976, 19.198], [4.326, 7.773, 19.186], [0.704, 6.813, 22.935], [0.544, 1.231, 17.973], [9.454, 5.66, 23.363], [9.457, 9.474, 21.836], [9.457, 0.409, 23.363], [0.705, 5.34, 21.547], [6.198, 5.739, 17.12], [2.463, 6.83, 19.2], [6.164, 0.69, 16.028], [6.269, -0.101, 17.922], [2.457, 2.854, 23.313], [0.706, 1.559, 22.94], [9.132, 1.664, 16.225], [4.294, 9.293, 17.812], [3.763, 8.339, 15.531], [7.516, 4.113, 14.649], [6.549, 6.793, 13.467], [5.8, 4.015, 15.914], [0.362, 5.786, 13.365], [9.822, -0.12, 14.388], [3.545, 3.632, 17.295], [3.783, 4.891, 14.304], [1.882, 1.888, 15.043], [9.533, 8.133, 15.934], [3.241, 2.376, 12.287], [4.308, 2.337, 14.164]]}, "run_times": ["melt and quench of 2 cells with the learned potential PET-MAD, 64 runs (158 atoms): 1,926 to 5,491 s each on 4 vCPUs (AMD EPYC, Intel Xeon).", "r²SCAN relaxation, 122 runs (158 atoms): 113 to 1,238 s each on 16 vCPUs (AMD EPYC, Intel Xeon).", "HSE06 single point, 3 runs (158 atoms): 436 to 869 s each on 16 vCPUs (AMD EPYC, Intel Xeon)."]}